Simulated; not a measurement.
{"formula": "K4Cd2SnGe", "space_group": "Amm2", "property": "elastic stiffness", "method": {"name": "r²SCAN, from the stresses under strains of about 1% with the atoms relaxed, at 0 K", "program": "dft", "known_error": "In our tests of r²SCAN on semiconductors and insulators without moments, the bulk modulus was typically 6% from the measured one (167 crystals), and the shear modulus 4%, mostly too high (57). The strained cells have tetrahedra with Blöchl's correction."}, "notes": ["The constants are the independent ones, in Voigt's notation, with x along a and y in the plane of a and b.", "The first three moduli are a polycrystal's, as Hill's means of Reuss's and Voigt's bounds, and they give the sound speeds and the Debye temperature. The hydrostatic bulk modulus is a single crystal's, in the limit of zero pressure. The minimum conductivity is Cahill's estimate of what vibrations alone would carry in the same solid fully disordered, at high temperature, and isn't the crystal's.", "An elastically stable crystal can still have unstable vibrations.", "The values leave out spin–orbit coupling."], "caution": "The crystal's structure or ground state is in some doubt; see the notes after the results.", "structure": {"cell": {"a": 6.376, "b": 10.737, "c": 8.363}, "sites": [["K", "4d", 0, 0.1686, 0], ["K", "4e", 0.5, 0.1739, 0.2821], ["Cd", "4c", 0.2574, 0, 0.6558], ["Sn", "2a", 0, 0, 0.3883], ["Ge", "2b", 0.5, 0, 0.9067]], "relaxed_in": "r²SCAN", "starting_structure": "a calculated one from the Open Quantum Materials Database"}, "values": {"bulk_modulus_GPa": 16.2, "shear_modulus_GPa": 9.1, "young_modulus_GPa": 23.1, "poisson_ratio": 0.26, "elastically_stable": true, "elastic_constants_GPa": {"C11": 26.8, "C12": 5.4, "C13": 15.6, "C22": 33.5, "C23": 6.0, "C33": 32.2, "C44": 5.3, "C55": 17.2, "C66": 6.5}, "density_g_per_cm3": 3.32, "hydrostatic_bulk_modulus_GPa": 16.1, "bulk_modulus_bounds_GPa": [16.1, 16.3], "shear_modulus_bounds_GPa": [8.1, 10.2], "universal_anisotropy_index": 1.3, "bulk_over_shear_modulus": 1.77, "young_moduli_along_x_y_z_GPa": [19.1, 32.1, 22.9], "linear_compressibilities_along_x_y_z_per_TPa": [23.8, 23.3, 15.2], "longitudinal_sound_speed_km_per_s": 2.92, "transverse_sound_speed_km_per_s": 1.66, "mean_sound_speed_km_per_s": 1.84, "debye_temperature_K": 167, "minimum_lattice_thermal_conductivity_W_per_m_K": 0.32}, "ground_state": {"method": "r²SCAN", "program": "dft", "energy_above_hull_meV_per_atom": 2, "magnetic_order": "none"}, "notes_on_the_results": {"notes": ["The remaining notes are on the crystal's structure and ground state.", "In r²SCAN, a gap as narrow as this crystal's is often half the real one, or less."]}, "run_times": {"this_property": ["r²SCAN relaxation in a fixed cell for the elastic constants, 6 runs (8 atoms, 1,100 k-points, 3 steps): 71 s to 1.8 min each on 16 vCPUs (Intel Xeon), summing to 8.7 min."]}}